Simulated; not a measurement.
{"material": "Hf₃Si₂ on InGaAs₂(001)", "family": "semiconductors under one contact", "design": {"semiconductor": "InGaAs2", "face": "(001)", "contact": "Hf3Si2"}, "name": "Hf₃Si₂ on InGaAs₂(001)", "semiconductor": "InGaAs2", "semiconductor_face": "(001)", "contact": "Hf3Si2", "contact_structure": "U₃Si₂ type", "contact_space_group": "P4/mbm", "spin": "none, so any magnetic order is left out", "terminating_element": null, "segregated_element": null, "method": "Periodic cells of alternating semiconductor and contact, each with two interfaces and its own orientation of the contact, which takes the strain. The learned potential PET-MAD chose each cell's endings and arrangement. Our DFT code then relaxed all but the semiconductor's middle in r²SCAN (PAW, 480 eV). A barrier joins r²SCAN's Fermi level to the bulk's HSE06 band edges through the electrostatic potential in that middle, with spin–orbit coupling in the valence edge. It and the interface energy are means of the cell's two interfaces. The interface energy is against the bulk semiconductor and the strained contact, whose strain energy is the learned potential's, at the chemical potentials given, which are in the middle of any range that is left free, and against the pure element for any added atoms. That with no reservoir has each cell at the potentials that favour it least, of those that the two crystals allow with the difference between the two mixed elements held as given. A relaxation has settled once its forces are under 0.12 eV/Å and the next step promises under 0.03 eV, or once they are under 0.35 eV/Å and two steps have gained under 0.03 eV.", "check_against_measurements": {"summary": "The calculated electron barriers were compared with 84 published values, for cleanly laid metals and a few silicides on 16 semiconductors, and their difference between two semiconductors under one contact was 0.42 eV off (root mean square), or 0.38 eV without two partly finished cases. Diamond, SiC, GaN and ZnO were then set aside, as their barriers had been 0.6 to 1.2 eV off in separate checks of changing the contact, and on the other eleven it was 0.30 eV off, against 0.58 eV for predicting none, with barriers that were 0.16 eV too low on average, and nearly 0.4 eV on ZnS, ZnTe and CdTe. The difference between two contacts on one III–V crystal was worse than predicting none, and so was that between two nitrides or other such compounds on Si or Ge. On Ge, counting a later comparison, six of the seven contacts that were calculated under 0.35 eV measure 0.49 to 0.60. The ordered alloys, InAs, GaSb, AlSb, AlP, BP, BAs, BeTe, CdSe, the polar faces of CdS, compound contacts on any of these but Si and Ge, hole barriers, interface energies and the effect of changing the face are unchecked.", "properties": {"electron barrier": {"bar": "missed, with an error in a change of 0.42 eV, against a bar of 0.40 and 1.50 for predicting no change, once two partly finished cases are counted", "least_change_taken_as_resolved": "0.45 eV"}}, "failed": {"a barrier's change between two contacts on one III–V crystal": "an error in a change of 0.22 eV, against a bar of 0.40 and 0.17 for predicting no change", "a barrier's change between two nitrides or other such compounds on Si or Ge": "an error in a change of 0.36 eV, against a bar of 0.40 and 0.26 for predicting no change"}}, "notes": ["arsenic's chemical potential is against its layers as r²SCAN relaxed them, which lie much further apart than in grey arsenic", "every interface is clean and at 0 K; the search lets the outer 3 to 4 Å of each crystal mix, which for a reactive metal can take up most or all of the contact, as that may be only 11 Å thick", "the search is short and can miss the lowest arrangement, and the barriers have no image lowering or band bending", "the k-mesh is shifted to leave out the zone's centre, so states at a band's very edge aren't sampled; a negative barrier means that the Fermi level lies in the band, and its size is rough", "VASP supplied the band edges' small steps from the k-mesh to the true extrema, and the spin–orbit shift", "the two mixed elements' chemical potentials differ as the energies of formation of InAs and GaAs do, or as nearly as the contact allows", "InGaAs₂ is an ordered crystal, which stands for the alloy with equal parts"], "caution": "Some of these results are doubtful; see the notes after them.", "electron_barrier_eV": -0.13, "hole_barrier_eV": 0.65, "hse06_band_gap_eV": 0.52, "interface_energy_J_per_m2": 0.58, "interface_energy_with_no_reservoir_J_per_m2": 1.33, "values_are": "means over the cells", "cells_without_a_result": 0, "barrier_standard_error_eV": 0.14, "barrier_standard_error_is": "from the 0.14 eV by which such a contact's cells usually scatter", "chemical_potentials_against_the_elements_eV": {"In": -0.36, "Ga": -0.49, "As": -0.36, "Hf": -0.7, "Si": -1.05}, "cells": [{"contact_face": "(001)", "contact_strains_percent": [-6.2, -6.2], "area_angstrom2": 86.3, "formula": "As40Ga17Hf46In20Si24", "electron_barrier_eV": -0.13, "hole_barrier_eV": 0.65, "interface_energy_J_per_m2": 0.58, "k_mesh": [4, 4, 1], "largest_force_eV_per_angstrom": 0.103, "relaxation_settled": true, "thickest_mixed_layer_angstrom": 1.7, "contact_atoms": 70, "contact_atoms_over_3.6_angstrom_from_the_semiconductors": 47, "structure_from_the_learned_potential": {"lattice_angstrom": [[4.154, 8.308, 0.0], [-8.308, 4.154, 0.0], [2.812, -3.315, 36.325]], "species": ["Hf", "Hf", "Hf", "Hf", "Si", "Si", "Si", "Si", "Si", "Si", "Si", "Si", "Hf", "Hf", "Hf", "Hf", "Hf", "Hf", "Hf", "Hf", "As", "As", "As", "As", "As", "In", "Hf", "In", "In", "In", "As", "As", "As", "As", "In", "Ga", "Ga", "Ga", "Ga", "Ga", "As", "As", "As", "As", "As", "As", "In", "In", "In", "In", "In", "As", "As", "As", "As", "As", "Ga", "Ga", "Ga", "Ga", "Ga", "As", "As", "As", "As", "As", "In", "In", "In", "In", "In", "As", "As", "As", "As", "As", "Ga", "Ga", "Ga", "Ga", "Ga", "As", "As", "As", "As", "As", "In", "In", "In", "In", "In", "Ga", "Ga", "Hf", "As", "As", "As", "As", "As", "Hf", "Hf", "Hf", "Hf", "Hf", "Hf", "Hf", "Hf", "Hf", "Si", "Si", "Si", "Si", "Si", "Si", "Hf", "Si", "Si", "Hf", "Hf", "Hf", "Hf", "Hf", "Hf", "Hf", "Hf", "Hf", "Hf", "Si", "Si", "Si", "Si", "Si", "Si", "Si", "Si", "Hf", "Hf", "Hf", "Hf", "Hf", "Hf", "Hf", "Hf", "Hf", "Hf", "Hf", "Hf"], "cartesian_positions_angstrom": [[-2.822, 3.343, -15.391], [-4.91, 9.582, -15.355], [-0.758, 7.484, -15.338], [-6.973, 5.43, -15.331], [-8.532, 7.51, -15.296], [-4.923, 12.194, -15.315], [-5.393, 3.363, -15.313], [-2.281, 9.581, -15.293], [1.313, 9.053, -15.341], [-4.91, 6.973, -15.264], [-7.518, 9.572, -15.266], [-2.83, 5.928, -15.279], [-3.197, 11.36, -13.532], [-3.193, 7.907, -13.45], [-9.463, 5.864, -13.461], [-6.553, 7.883, -13.336], [-6.653, 11.241, -13.413], [-4.529, 5.005, -13.345], [-1.224, 4.998, -13.318], [-0.265, 9.916, -13.371], [-0.831, 7.516, -12.482], [-7.085, 5.49, -12.444], [-4.74, 9.688, -12.272], [1.598, 8.897, -11.405], [-1.332, 11.47, -11.551], [-2.024, 3.149, -10.824], [-4.352, 12.274, -10.722], [-2.532, 6.037, -10.637], [-6.338, 6.787, -10.085], [0.968, 5.227, -10.921], [-4.23, 6.229, -8.653], [-4.388, 10.409, -8.695], [-0.273, 6.22, -8.847], [-0.247, 1.953, -8.809], [-1.893, 10.476, -9.229], [-4.122, 4.162, -7.202], [-4.172, 8.278, -7.266], [-0.009, 0.0, -7.258], [-0.07, 4.188, -7.393], [0.109, 8.249, -7.361], [-3.625, 2.145, -8.55], [-6.23, 4.163, -5.92], [2.02, 4.149, -5.976], [2.091, 8.279, -5.9], [-2.043, 4.169, -5.898], [-2.03, 8.321, -5.986], [-2.077, 10.385, -4.323], [-6.231, 6.231, -4.323], [2.077, 6.231, -4.323], [-2.077, 2.077, -4.323], [-2.077, 6.231, -4.323], [-4.154, 2.077, -2.726], [-4.154, 6.231, -2.726], [-4.154, 10.385, -2.726], [0.0, 2.077, -2.726], [0.0, 6.231, -2.726], [-4.154, 4.154, -1.363], [-4.154, 8.308, -1.363], [0.0, 0.0, -1.363], [0.0, 4.154, -1.363], [0.0, 8.308, -1.363], [-6.231, 4.154, 0.0], [2.077, 4.154, 0.0], [2.077, 8.308, 0.0], [-2.077, 4.154, 0.0], [-2.077, 8.308, 0.0], [-2.077, 10.385, 1.597], [-6.231, 6.231, 1.597], [2.077, 6.231, 1.597], [-2.077, 2.077, 1.597], [-2.077, 6.231, 1.597], [-4.154, 2.077, 3.195], [-4.154, 6.231, 3.195], [-4.154, 10.385, 3.195], [0.0, 2.077, 3.195], [0.0, 6.231, 3.195], [-4.154, 4.154, 4.557], [-4.154, 8.308, 4.557], [0.0, 0.0, 4.557], [0.0, 4.154, 4.557], [0.0, 8.308, 4.557], [-6.255, 3.972, 5.947], [2.099, 4.175, 6.027], [2.103, 8.401, 5.916], [-2.084, 4.241, 5.843], [-2.075, 8.242, 5.997], [-6.581, 6.05, 7.38], [-2.606, 2.177, 7.366], [2.344, 6.44, 7.514], [-1.473, 10.248, 7.621], [-2.166, 6.176, 7.715], [-2.223, 3.759, 9.414], [-0.113, 2.491, 9.276], [2.132, 4.166, 9.286], [-3.824, 9.641, 9.338], [0.294, 6.315, 9.393], [-4.582, 6.092, 9.422], [-0.043, 10.41, 10.429], [-0.02, 0.137, 10.361], [2.488, 6.567, 11.333], [-2.43, 10.843, 11.375], [-0.367, 4.544, 11.385], [-0.435, 7.981, 11.4], [-3.805, 7.884, 11.384], [-6.61, 6.005, 11.429], [-3.752, 4.542, 11.47], [-1.818, 1.682, 11.497], [2.07, 4.189, 13.268], [-2.096, 8.861, 13.284], [-4.168, 9.892, 13.263], [0.501, 6.238, 13.28], [1.52, 8.304, 13.3], [-5.728, 4.198, 13.294], [-0.012, 2.637, 13.309], [4.131, 8.341, 13.339], [-2.09, 3.664, 13.35], [-4.68, 6.28, 13.337], [-2.084, 6.261, 13.388], [-0.023, 10.414, 13.41], [2.483, 6.556, 15.222], [-3.758, 4.499, 15.249], [-6.664, 5.964, 15.229], [-0.433, 8.021, 15.235], [-3.859, 7.939, 15.237], [-1.778, 1.674, 15.23], [-0.308, 4.598, 15.242], [-2.411, 10.839, 15.225], [-4.16, 9.893, 17.165], [-2.081, 3.662, 17.165], [-0.019, 2.63, 17.167], [-2.097, 8.862, 17.168], [0.506, 6.266, 17.17], [-5.724, 4.194, 17.165], [-4.692, 6.258, 17.164], [1.538, 8.33, 17.164], [4.139, 8.339, 17.157], [-2.092, 6.262, 17.171], [2.062, 4.184, 17.177], [-0.014, 10.415, 17.166], [2.476, 6.571, 19.078], [-3.745, 4.498, 19.108], [-6.66, 5.955, 19.096], [-0.429, 8.035, 19.109], [-3.863, 7.909, 19.102], [-1.778, 1.701, 19.089], [-0.327, 4.601, 19.116], [-2.396, 10.836, 19.092]]}, "structure_relaxed_in_r2scan": {"lattice_angstrom": [[4.154, 8.308, 0.0], [-8.308, 4.154, 0.0], [2.821, -3.321, 36.337]], "species": ["Hf", "Hf", "Hf", "Hf", "Si", "Si", "Si", "Si", "Si", "Si", "Si", "Si", "Hf", "Hf", "Hf", "Hf", "Hf", "Hf", "Hf", "Hf", "As", "As", "As", "As", "As", "In", "Hf", "In", "In", "In", "As", "As", "As", "As", "In", "Ga", "Ga", "Ga", "Ga", "Ga", "As", "As", "As", "As", "As", "As", "In", "In", "In", "In", "In", "As", "As", "As", "As", "As", "Ga", "Ga", "Ga", "Ga", "Ga", "As", "As", "As", "As", "As", "In", "In", "In", "In", "In", "As", "As", "As", "As", "As", "Ga", "Ga", "Ga", "Ga", "Ga", "As", "As", "As", "As", "As", "In", "In", "In", "In", "In", "Ga", "Ga", "Hf", "As", "As", "As", "As", "As", "Hf", "Hf", "Hf", "Hf", "Hf", "Hf", "Hf", "Hf", "Hf", "Si", "Si", "Si", "Si", "Si", "Si", "Hf", "Si", "Si", "Hf", "Hf", "Hf", "Hf", "Hf", "Hf", "Hf", "Hf", "Hf", "Hf", "Si", "Si", "Si", "Si", "Si", "Si", "Si", "Si", "Hf", "Hf", "Hf", "Hf", "Hf", "Hf", "Hf", "Hf", "Hf", "Hf", "Hf", "Hf"], "cartesian_positions_angstrom": [[-2.834, 3.35, -15.41], [-4.919, 9.584, -15.339], [-0.761, 7.481, -15.288], [-6.982, 5.43, -15.329], [-8.538, 7.512, -15.308], [-4.938, 12.198, -15.349], [-5.406, 3.351, -15.353], [-2.291, 9.58, -15.311], [1.295, 9.067, -15.356], [-4.928, 6.983, -15.272], [-7.514, 9.573, -15.286], [-2.846, 5.929, -15.303], [-3.223, 11.363, -13.562], [-3.2, 7.915, -13.434], [-9.486, 5.863, -13.455], [-6.553, 7.896, -13.309], [-6.641, 11.24, -13.417], [-4.573, 4.977, -13.411], [-1.217, 4.992, -13.329], [-0.283, 9.93, -13.367], [-0.844, 7.496, -12.446], [-7.098, 5.508, -12.475], [-4.757, 9.695, -12.277], [1.53, 8.975, -11.407], [-1.4, 11.529, -11.545], [-1.68, 3.2, -10.811], [-4.419, 12.225, -10.822], [-2.84, 5.929, -10.847], [-6.32, 6.83, -10.125], [0.963, 5.372, -10.869], [-4.229, 6.219, -8.639], [-4.408, 10.412, -8.714], [-0.347, 6.22, -8.772], [-0.193, 1.972, -8.76], [-1.896, 10.387, -9.283], [-4.121, 4.119, -7.222], [-4.146, 8.281, -7.267], [-0.004, -0.028, -7.243], [-0.034, 4.194, -7.382], [0.133, 8.234, -7.346], [-3.63, 2.098, -8.561], [-6.223, 4.163, -5.912], [2.048, 4.148, -5.957], [2.11, 8.286, -5.874], [-2.039, 4.161, -5.895], [-2.018, 8.321, -5.965], [-2.077, 10.385, -4.323], [-6.231, 6.231, -4.323], [2.077, 6.231, -4.323], [-2.077, 2.077, -4.323], [-2.077, 6.231, -4.323], [-4.154, 2.077, -2.726], [-4.154, 6.231, -2.726], [-4.154, 10.385, -2.726], [0.0, 2.077, -2.726], [0.0, 6.231, -2.726], [-4.154, 4.154, -1.363], [-4.154, 8.308, -1.363], [0.0, 0.0, -1.363], [0.0, 4.154, -1.363], [0.0, 8.308, -1.363], [-6.231, 4.154, 0.0], [2.077, 4.154, 0.0], [2.077, 8.308, 0.0], [-2.077, 4.154, 0.0], [-2.077, 8.308, 0.0], [-2.077, 10.385, 1.597], [-6.231, 6.231, 1.597], [2.077, 6.231, 1.597], [-2.077, 2.077, 1.597], [-2.077, 6.231, 1.597], [-4.154, 2.077, 3.195], [-4.154, 6.231, 3.195], [-4.154, 10.385, 3.195], [0.0, 2.077, 3.195], [0.0, 6.231, 3.195], [-4.154, 4.154, 4.557], [-4.154, 8.308, 4.557], [0.0, 0.0, 4.557], [0.0, 4.154, 4.557], [0.0, 8.308, 4.557], [-6.262, 3.99, 5.927], [2.094, 4.215, 6.023], [2.104, 8.411, 5.897], [-2.076, 4.254, 5.843], [-2.077, 8.249, 5.977], [-6.613, 6.073, 7.363], [-2.667, 2.179, 7.353], [2.396, 6.502, 7.571], [-1.47, 10.268, 7.615], [-2.141, 6.195, 7.769], [-2.236, 3.766, 9.4], [-0.11, 2.521, 9.27], [2.159, 4.182, 9.252], [-3.677, 9.552, 9.356], [0.324, 6.324, 9.398], [-4.621, 6.095, 9.447], [-0.033, 10.4, 10.452], [-0.031, 0.122, 10.345], [2.516, 6.533, 11.304], [-2.416, 10.852, 11.369], [-0.359, 4.549, 11.355], [-0.485, 7.974, 11.385], [-3.795, 7.884, 11.4], [-6.625, 6.004, 11.401], [-3.742, 4.547, 11.468], [-1.812, 1.676, 11.477], [2.07, 4.187, 13.248], [-2.101, 8.859, 13.31], [-4.173, 9.887, 13.281], [0.502, 6.232, 13.256], [1.52, 8.299, 13.288], [-5.736, 4.195, 13.291], [-0.005, 2.643, 13.302], [4.123, 8.333, 13.315], [-2.081, 3.67, 13.342], [-4.692, 6.274, 13.333], [-2.09, 6.262, 13.394], [-0.018, 10.411, 13.382], [2.469, 6.557, 15.223], [-3.77, 4.495, 15.243], [-6.671, 5.95, 15.226], [-0.433, 8.011, 15.231], [-3.863, 7.938, 15.238], [-1.773, 1.68, 15.213], [-0.299, 4.591, 15.232], [-2.424, 10.835, 15.218], [-4.166, 9.889, 17.163], [-2.081, 3.662, 17.158], [-0.026, 2.627, 17.163], [-2.102, 8.863, 17.16], [0.502, 6.263, 17.169], [-5.731, 4.196, 17.163], [-4.696, 6.251, 17.162], [1.533, 8.325, 17.159], [4.131, 8.337, 17.159], [-2.097, 6.26, 17.187], [2.057, 4.178, 17.169], [-0.016, 10.416, 17.146], [2.458, 6.564, 19.08], [-3.75, 4.498, 19.109], [-6.658, 5.952, 19.109], [-0.426, 8.025, 19.108], [-3.868, 7.912, 19.105], [-1.782, 1.712, 19.081], [-0.331, 4.594, 19.12], [-2.4, 10.832, 19.095]]}}], "notes_on_the_results": {"notes": ["at electron barriers under 0.17 eV the Fermi level is inside r²SCAN's own conduction band, whose electrons may hold the barrier up", "in its cell the two crystals have mixed, so the interface isn't abrupt: the barrier there is that of the mixed layer found, and not of the contact's own crystal and face, and the interface energy includes the heat of that reaction, as far as this thin cell and short search let it go", "the search could add or remove atoms at the chemical potentials given, as if from a reservoir, and the interface energy includes what that gained; had the two crystals been their only source, with pure elements left over or the alloy's proportions shifted, the same cells would give 1.33 J/m², or less if those elements reacted in turn", "along (001) this ordered alloy is a stack of pure planes, and the search tried only three of each face's four endings, so which parent compound's layer meets the contact, and a surplus of up to a plane, may come from that limit or from only a slight preference", "the calculated gap is 0.2 to 0.4 eV narrower than the measured one"]}, "run_times": ["structure search with the learned potential PET-MAD (147 atoms): 841 s on 16 vCPUs (AMD EPYC).", "r²SCAN relaxation in our DFT code (147 atoms): 309 s on 16 vCPUs (AMD EPYC).", "r²SCAN single point in our DFT code (147 atoms): 967 s on 60 vCPUs (Intel Xeon)."]}